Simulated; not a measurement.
{"formula": "Ti3Mn2RuSi3", "space_group": "Amm2", "property": "electric field gradients and quadrupole couplings", "method": {"name": "r²SCAN", "program": "dft", "known_error": "In our tests on 74 crystals, none a known magnet or with a U, 83 quadrupole couplings lay typically 10% from the measured ones, but small ones can be far off, and in four salts with nearly degenerate d orbitals Fe's Mössbauer splittings were mostly 1.6 to 3 times too large."}, "notes": ["The gradients are for atoms at rest. Vzz is the tensor's principal value of largest size. A coupling is the size of eQVzz/h, for the isotope's tabulated quadrupole moment Q (Stone, IAEA, INDC(NDS)-0833, 2021). A site's number counts its element's sites in the structure's order.", "The remaining notes are on the crystal's structure and ground state.", "r²SCAN can give a metal moments that are too large, or that the real one lacks, and can choose the wrong order."], "structure": {"cell": {"a": 3.369, "b": 11.249, "c": 6.54}, "sites": [["Ti", "2a", 0, 0, 0], ["Ti", "4d", 0, 0.2084, 0.3851], ["Mn", "4e", 0.5, 0.1286, 0.7194], ["Ru", "2b", 0.5, 0, 0.3433], ["Si", "2a", 0, 0, 0.5993], ["Si", "4e", 0.5, 0.1659, 0.091]], "relaxed_in": "r²SCAN", "starting_structure": "a calculated one from the Open Quantum Materials Database"}, "values": {"sites": {"Ti1": {"Vzz_1e21_V_per_m2": -0.61, "asymmetry": 0.65, "isotope": "49Ti", "quadrupole_coupling_size_MHz": 3.65, "highest_NQR_line_MHz": 0.747}, "Ti2": {"Vzz_1e21_V_per_m2": 1.05, "asymmetry": 0.14, "isotope": "49Ti", "quadrupole_coupling_size_MHz": 6.28, "highest_NQR_line_MHz": 1.34}, "Mn": {"Vzz_1e21_V_per_m2": -1.95, "asymmetry": 0.21, "Vzz_axis": "at 46° to its shortest bond (to Si)", "isotope": "55Mn", "quadrupole_coupling_size_MHz": 15.6, "highest_NQR_line_MHz": 4.63}, "Ru": {"Vzz_1e21_V_per_m2": 11.2, "asymmetry": 0.17, "isotope": "101Ru", "quadrupole_coupling_size_MHz": 125, "highest_NQR_line_MHz": 37.3}, "Si1": {"Vzz_1e21_V_per_m2": 0.8, "asymmetry": 0.49}, "Si2": {"Vzz_1e21_V_per_m2": 1.65, "asymmetry": 0.19}}}, "ground_state": {"method": "r²SCAN", "program": "dft", "energy_above_hull_meV_per_atom": 30, "magnetic_order": "ferrimagnetic"}, "notes_on_the_results": {"notes": ["By Löwdin's projections, Mn's d orbitals hold 5.91 electrons, and dxy + dx²−y² − (dxz + dyz)/2 − dz² is −0.04, with z along the axis of Vzz. These counts move charge from anions to cations, so they compare only between sites with like neighbours, and to about 0.03 electron. A positive imbalance makes Vzz more positive, but uneven p orbitals, which aren't counted, often outweigh it.", "At Ti1, Ti2, Ru, Si1 and Si2, a coarser mesh of k-points may change the gradient by up to a quarter, or by 0.04 × 10²¹ V/m² where it is small.", "The gradients are those of the magnetic state, whose order, uneven filling of the orbitals or slight distortion can give a site a gradient or an asymmetry that the structure's symmetry forbids. Where it makes a site's atoms differ, the largest is given. Vzz runs from −1.95 to −1.77 at Mn. An NQR line leaves out the hyperfine field of that order, which would split it."]}, "run_times": {"this_property": ["r²SCAN single point with electric field gradients, 2 runs (18 atoms, spin-polarised): 2.1 min (396 k-points) and 3.9 min (728 k-points) on 16 vCPUs (AMD EPYC).", "r²SCAN single point (18 atoms, 396 k-points, spin-polarised): 2.6 min on 16 vCPUs (AMD EPYC).", "Together these used 2.3 vCPU-hours."]}}